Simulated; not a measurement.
{"formula": "Ag2MgSiSe4", "space_group": "I-42m", "property": "point defect", "of": {"defect": "Se vacancy"}, "method": {"name": "r²SCAN+rVV10 supercell at one k-point, searched from several starting structures in PBEsol, corrected for its size, and set against HSE06's band edges", "program": "VASP 6.6.1, with our DFT code for the band edges and the permittivity, and pydefect 0.10.1 for the correction", "known_error": "Seven anion vacancies' levels were 0.6 eV from measured ones on average; formation energies were 0.5 eV off for Schottky and Frenkel pairs, nearly all in halides, and a like calculation of neutral oxygen vacancies was 0.8 eV off."}, "notes": ["Charges from +2 to −4 were calculated, in a supercell of 48 atoms whose images lie 10.9 Å apart. There, at one mean-value k-point, away from Γ, VASP relaxed 22 defect structures with PBEsol, and then, with r²SCAN+rVV10, the best at each charge that the defect held. A relaxation stops, often at its first step in the second functional, once it is predicted to gain under 4 meV more in the first or 8 meV in the second, and that gain is counted. One that runs out of steps may have up to 50 meV left. The size correction (after Kumagai and Oba) uses a static permittivity of 8.4 to 8.6 by axis.", "Only the nearest neighbours are listed, so longer bonds may be left out.", "The remaining notes are on the crystal's structure and ground state.", "r²SCAN+rVV10 puts Cu's and Ag's filled d levels too high, so such a compound's gap is typically 0.6 to 1.1 eV too narrow, and can close."], "caution": "Some of these results are doubtful; see the notes after them.", "values": {"stable_charges": null, "transition_levels": null, "formation_energy_with_fermi_level_at_valence_band_top_eV": null, "formation_energy_with_fermi_level_in_mid_gap_eV": null}, "structure": {"cell": {"a": 5.743, "c": 12.034}, "sites": [["Ag", "4d", 0, 0.5, 0.25], ["Mg", "2a", 0, 0, 0], ["Si", "2b", 0, 0, 0.5], ["Se", "8i", 0.2267, 0.2267, 0.3874]], "relaxed_in": "r²SCAN+rVV10", "starting_structure": "a calculated one, made by putting other elements into a structure from the Materials Project or the Crystallography Open Database and relaxing it with the learned potential PET-OMat"}, "ground_state": {"method": "r²SCAN+rVV10", "program": "our DFT code", "energy_above_hull_meV_per_atom": 55, "magnetic_order": "none"}, "notes_on_the_results": {"notes": ["The band edges are HSE06's, by our DFT code, 1.8 eV apart. Aligned by the mean electrostatic potential, HSE06's valence-band top lies 0.39 eV below r²SCAN+rVV10's, and its conduction-band bottom 0.22 eV above r²SCAN+rVV10's, whose gap is 1.21 eV with the supercell's settings. Unless it is said below, a deep level stays put while those edges move, so its depth changes by that edge's shift.", "The defect's levels aren't settled, since at a charge of +2 the whole cell rearranged. Started from the same rearrangement, the perfect supercell gains nothing that matters in PBEsol, so the rearrangement is the defect's own, and reaches too far for this cell.", "The study goes on without counting those runs of the defect, so none of the numbers below is settled. That leaves no calculated state at a charge of +2, though one there may be stable. It may lie far lower, so any formation energy below may be far too high, and any charge beyond those that were calculated is a guess. As the Fermi level rises through the gap, the defect's charge goes from 0 to −1. (0/−1) lies 1.36 eV above the valence-band top and 0.47 eV below the conduction-band bottom.", "At a charge of 0, one Ag atom nearby moves 2.2 Å, and then has 1 Si at 2.52 Å, 1 Se at 2.61 Å, 1 Ag at 2.68 Å and 1 Mg at 2.99 Å, while one other Ag atom moves 2.2 Å. At a charge of −1, with one unpaired electron and 56% of the atoms' spin on two Ag, one Si and one Se, one Ag atom nearby moves 1.9 Å towards the site, and then has 1 Si at 2.48 Å, 1 Ag at 2.70 Å, 1 Se at 2.71 Å and 1 Mg at 2.82 Å, while one other Ag atom moves 1.3 Å.", "Formation energy, not settled: 1.89 eV with the Fermi level in mid-gap (1.89 eV at the valence-band top and 1.42 eV at the conduction-band bottom), under the conditions of growth that favour the defect most, with a chemical potential, counted from the element at 0 K, of −0.48 eV for Se, in equilibrium with elemental Ag, solid SiSe₂ (structure by analogy) and solid Ag₈SiSe₆ from Alexandria. Under the conditions that favour it least, it costs 0.48 eV more. These energies put the crystal 55 meV per atom above its competing phases of other formulas, so it is taken as level with them, which narrows the chemical potentials' range or fixes them.", "At a charge of −1 the defect can capture a hole from the valence-band top, which frees 1.36 eV. Its luminescence isn't settled, since its levels aren't, so these numbers are only for information. The atoms then rearrange, by 18.7 amu^½ Å in mass-weighted distance, and give 0.32 eV to phonons, so the emission peaks at 1.04 eV. Of that relaxation, 0.07 eV is the correction for the cell's size, mostly for the ions' polarisation beyond it. The motion and its forces are only those within the cell. An atom moves by 1.5 Å or more, so that distance is too long if a like site lies nearer. By the forces that set off that motion, the phonons' mean energy is 22 meV, and so the Huang–Rhys factor is 15. That makes the band 0.20 eV wide at half its height in the cold, and 0.31 eV at 300 K. The two states' parabolas cross 0.83 eV up, which is the classical barrier to capture without light. Any error in HSE06's gap passes into these energies.", "At a charge of +2 at least one starting structure didn't settle, or rearranged the whole cell, and is left out.", "These further numbers aren't settled. A state at a charge of +2 isn't counted, since the whole cell rearranged. If it is counted, then by r²SCAN+rVV10's own states, at +2, 0, −1, −2, −3 and −4, (+2/0) lies 0.36 eV above the valence-band top."]}, "run_times": {"this_property": ["Our DFT code, r²SCAN single point, 2 runs (8 atoms): 7 s (75 k-points) and 11 s (200 k-points) on 4 vCPUs (AMD EPYC).", "Our DFT code, r²SCAN single point with band energies, 3 runs (8 atoms, 75 k-points): from 8 s (bands at 10 k-points) to 17 s (bands at 50 k-points) on 4 vCPUs (AMD EPYC), summing to 35 s.", "Our DFT code, HSE06 single point with band energies (8 atoms, 75 k-points, bands at 2 k-points): 55 s on 16 vCPUs (AMD EPYC).", "Our DFT code, r²SCAN single point with band energies (8 atoms, 5×5×5 k-mesh, bands at 4 k-points): 5 s on 4 vCPUs (AMD EPYC 9R45).", "Our DFT code, r²SCAN DFPT Γ-point phonons, permittivity and Born charges with their ground state (8 atoms, 147 k-points, further k-points of its own for the field's response): 2.2 min on 4 vCPUs (Intel Xeon 6975P-C).", "pydefect, finite-size charge corrections, 25 runs: 2 to 3 s each on 4 vCPUs (AMD EPYC), summing to 70 s.", "Its runs, timed or not, include those on the perfect crystal, and any on an element, but not those behind its hull of competing phases."]}}